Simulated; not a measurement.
{"formula": "C21H14F2O2", "space_group": "P-1", "property": "relaxed structure and formation energy", "method": {"name": "r²SCAN+rVV10", "program": "dft", "known_error": "On molecular and organic crystals with hydrogen in our tests, none with a Hubbard U, it put 14 formation energies 0.1 eV per atom below their measured enthalpies, and made volumes 5% too small, on average. Its competing phases and elements may have used any of our builds. Put on one zero, their energies agreed within 0.13 meV per atom in nine of ten, but about one magnetic run in fifty ended in another state."}, "notes": ["The hull is built from a list of measured and predicted phases of these elements, in the same method. Most of those were relaxed by a learned potential and then loosely by DFT, which in a few left the potential's cell as it was.", "The formation energy leaves out zero-point energy, which matters with so much hydrogen.", "The cohesive energy is relative to free atoms, and not to free molecules.", "An organic compound can lie far above the hull and still keep, since its bonds change only over high barriers.", "The groups are judged by their atoms' distances, and leave out bonds to metals.", "A label such as C1 counts that element's sites, in the structure's order.", "The formation energy is relative to graphite, H₂ molecules, O₂ molecules and F₂ molecules.", "Our list of phases has no other structure of this formula, so none was compared.", "In a crystal of molecules, the gap in r²SCAN+rVV10 was typically 35 to 45% narrower than by G₀W₀ in our tests."], "structure": {"cell": {"a": 7.828, "b": 9.775, "c": 10.845, "alpha": 99.67, "beta": 99.16, "gamma": 107.73}, "sites": [["C", "2i", 0.0042, -0.0007, 0.2425], ["C", "2i", 0.0179, 0.4467, 0.3309], ["C", "2i", 0.0003, 0.659, 0.5972], ["C", "2i", 0.056, 0.8653, 0.9176], ["C", "2i", 0.0597, 0.1192, 0.1854], ["C", "2i", 0.0777, 0.8773, 0.4253], ["C", "2i", 0.1347, 0.9932, 0.3547], ["C", "2i", 0.139, 0.5455, 0.7426], ["C", "2i", 0.1712, 0.1069, 0.8077], ["C", "2i", 0.1741, 0.7567, 0.5979], ["C", "2i", 0.2023, 0.8647, 0.52], ["C", "2i", 0.2279, 0.9732, 0.9644], ["C", "2i", 0.2883, 0.094, 0.9119], ["C", "2i", 0.298, 0.6188, 0.1177], ["C", "2i", 0.3135, 0.6427, 0.7475], ["C", "2i", 0.3301, 0.7483, 0.6757], ["C", "2i", 0.3561, 0.4977, 0.0989], ["C", "2i", 0.359, 0.7215, 0.235], ["C", "2i", 0.4663, 0.4217, 0.6817], ["C", "2i", 0.4748, 0.6998, 0.3354], ["C", "2i", 0.4772, 0.4801, 0.1989], ["H", "2i", 0.0136, 0.7737, 0.963], ["H", "2i", 0.0634, 0.1973, 0.6006], ["H", "2i", 0.1223, 0.3327, 0.4587], ["H", "2i", 0.1509, 0.523, 0.3302], ["H", "2i", 0.1962, 0.2001, 0.2236], ["H", "2i", 0.2189, 0.2013, 0.7667], ["H", "2i", 0.2062, 0.6337, 0.039], ["H", "2i", 0.3422, 0.9418, 0.5384], ["H", "2i", 0.3131, 0.4186, 0.0075], ["H", "2i", 0.3163, 0.8174, 0.248], ["H", "2i", 0.3773, 0.4397, 0.6034], ["H", "2i", 0.4233, 0.1755, 0.9525], ["H", "2i", 0.4666, 0.8225, 0.6788], ["H", "2i", 0.4773, 0.2222, 0.5721], ["O", "2i", 0.2911, 0.0862, 0.3882], ["O", "2i", 0.4672, 0.6404, 0.8275], ["F", "2i", 0.1239, 0.4425, 0.8124], ["F", "2i", 0.3399, 0.9611, 0.0666]], "relaxed_in": "r²SCAN+rVV10", "before_relaxation": {"source": "a measured one from the Crystallography Open Database", "space_group": "P-1", "cell": {"a": 8.164, "b": 10.036, "c": 11.136, "alpha": 97.36, "beta": 101.9, "gamma": 108.73}, "sites": [["C", "2i", 0.0075, 0.0034, 0.2423], ["C", "2i", 0.0068, 0.437, 0.3329], ["C", "2i", 0.012, 0.6669, 0.5957], ["C", "2i", 0.0551, 0.8669, 0.9194], ["C", "2i", 0.0596, 0.1186, 0.183], ["C", "2i", 0.0882, 0.8816, 0.425], ["C", "2i", 0.1383, 0.996, 0.3536], ["C", "2i", 0.1442, 0.5532, 0.7407], ["C", "2i", 0.1633, 0.0982, 0.8061], ["C", "2i", 0.1799, 0.7604, 0.5968], ["C", "2i", 0.2064, 0.8684, 0.5189], ["C", "2i", 0.2219, 0.97, 0.9637], ["C", "2i", 0.2799, 0.0859, 0.9101], ["C", "2i", 0.3124, 0.6162, 0.1296], ["C", "2i", 0.3132, 0.6446, 0.7453], ["C", "2i", 0.3307, 0.7485, 0.6744], ["C", "2i", 0.3678, 0.5024, 0.1085], ["C", "2i", 0.3695, 0.7051, 0.2448], ["C", "2i", 0.4606, 0.4365, 0.6771], ["C", "2i", 0.4819, 0.6791, 0.3418], ["C", "2i", 0.4842, 0.4781, 0.2049], ["H", "2i", 0.017, 0.7887, 0.9593], ["H", "2i", 0.031, 0.1797, 0.5988], ["H", "2i", 0.092, 0.3252, 0.4564], ["H", "2i", 0.121, 0.4998, 0.332], ["H", "2i", 0.177, 0.187, 0.2162], ["H", "2i", 0.206, 0.1796, 0.7666], ["H", "2i", 0.227, 0.634, 0.058], ["H", "2i", 0.325, 0.9361, 0.5344], ["H", "2i", 0.332, 0.442, 0.029], ["H", "2i", 0.332, 0.786, 0.2597], ["H", "2i", 0.388, 0.4605, 0.6123], ["H", "2i", 0.395, 0.154, 0.9414], ["H", "2i", 0.447, 0.8113, 0.6753], ["H", "2i", 0.478, 0.269, 0.579], ["O", "2i", 0.2894, 0.0862, 0.3869], ["O", "2i", 0.4641, 0.6378, 0.8252], ["F", "2i", 0.1278, 0.4505, 0.8106], ["F", "2i", 0.3344, 0.9585, 0.0672]]}}, "values": {"formation_energy_eV_per_atom": -0.16, "energy_above_hull_meV_per_atom": 255, "cohesive_energy_eV_per_atom": 5.34, "band_gap_eV": 2.38, "gap_is_direct": false, "least_direct_gap_eV": 2.44, "density_g_per_cm3": 1.47, "volume_Å3_per_atom": 9.74, "magnetic_order": "none", "covalent_groups_of_non_metals_per_formula_unit": {"C21H14F2O2": 1}, "dimensions_of_bonding": 0, "is_polar": false, "nearest_neighbours_Å": {"C–H": 1.08, "C–O": 1.24, "C–F": 1.34, "C–C": 1.35}, "neighbours": {"C1 and C10": "3 C at 1.40 to 1.48 Å", "C2, C3, C4, C5, C6, C9, C11, C13, C14, C16, C17, C18, C19 and C20": "1 H at 1.08 to 1.09 Å and 2 C at 1.35 to 1.47 Å (C–C–C 118 to 128°)", "C7, C15 and C21": "1 O at 1.24 to 1.38 Å and 2 C at 1.38 to 1.48 Å", "C8 and C12": "1 F at 1.34 to 1.35 Å and 2 C at 1.38 to 1.39 Å", "H1, H2, H3, H4, H5, H6, H7, H8, H9, H10, H11, H12, H13 and H14": "1 C at 1.08 to 1.09 Å", "O1": "1 C at 1.24 Å", "O2": "2 C at 1.37 and 1.38 Å (118° apart)", "F1 and F2": "1 C at 1.34 to 1.35 Å"}, "lowest_mixture_of_other_formulas": [{"formula": "C", "share_of_atoms": 0.487}, {"formula": "CH4", "space_group": "I-43m", "share_of_atoms": 0.256, "formation_energy_eV_per_atom": -0.258, "structure_is_from": "the Materials Project"}, {"formula": "(H3O)F", "space_group": "Pnma", "share_of_atoms": 0.256, "formation_energy_eV_per_atom": -1.363, "structure_is_from": "the Materials Project"}], "energy_above_that_mixture_meV_per_atom": 255}, "measured": ["Measured at 290 K: a = 8.164 Å, b = 10.036 Å, c = 11.136 Å, α = 97.36°, β = 101.90° and γ = 108.73° (Chopra et al., Acta Crystallographica C, 2007; COD 2016292). The relaxed volume is 8.1% smaller. In the measured cell, the relaxed fractional coordinates put every atom but H within 0.25 Å of its measured place, and every H within 0.47 Å. A measured place of H is often rough, above all where it was found with X-rays, which hardly see H and put it too near the atom that it is bonded to."], "notes_on_the_results": {"notes": ["DFT reaches this structure both by itself and after a learned potential has taken the relaxation's first steps. No distortion of lower symmetry was looked for, except any that an order of spins or orbitals brings, so the crystal may be unstable against one.", "Its volume ends 8% smaller than in the measured structure from which it began. The calculation leaves out thermal and zero-point expansion.", "The strongest bonds, judged by their lengths, form separate C₂₁H₁₄O₂F₂ groups, and the shortest contact between those is H–O at 2.13 Å. Between atoms other than H it is F–F at 3.05 Å.", "No moments survive from a start with parallel spins.", "The band gap is indirect, from the zone-boundary point k = (0, 0.5, −0.5) to the zone-boundary point k = (0.5, 0, 0). The least direct gap lies at the zone-boundary point k = (0.5, 0, 0). Here k is in the reciprocal axes of the conventional cell."]}, "run_times": {"relaxation_and_ground_state": ["The learned potential PET-MAD, first guess at the structure, which DFT may not use (78 atoms): 31 s on 4 vCPUs (Intel Xeon).", "r²SCAN+rVV10 single point, 2 runs (78 atoms, 18 k-points, spin-polarised): 20 to 40 s each on 16 vCPUs.", "r²SCAN+rVV10 relaxation, 5 runs (78 atoms): from 8 s (12 k-points, 2 steps) to 2.6 min (18 k-points, 18 steps) on 16 vCPUs, summing to 4.3 min.", "r²SCAN+rVV10 single point with band energies, 3 runs (78 atoms, 18 k-points): from 19 s (bands at 15 k-points) to 40 s (bands at 44 k-points) on 16 vCPUs, summing to 86 s.", "Together these used 1.8 vCPU-hours."]}}